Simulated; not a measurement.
{"formula": "ScTi4Co5", "space_group": "P4/mmm", "property": "magnetic moments under pressure", "method": {"name": "r²SCAN, from cells of slightly less and more volume with the shape and atoms relaxed, at 0 K", "program": "dft", "known_error": "In our tests of r²SCAN on three strongly magnetic metals, the net moment's fall with pressure was within 12% of the measured one in two of them, but three times too small in YFe₂, and in 29 crystals whose d ln m/d ln V was 1 or more, another meta-GGA found no magnetic order in half, and typically differed by a factor of two in the rest."}, "notes": ["The remaining notes are on the crystal's structure and ground state.", "r²SCAN puts the magnetic metals Cr, Fe and Co too low in energy beside many of their compounds, so one that has been made can seem unstable, most of all where that element is among its competing phases.", "r²SCAN can give a metal moments that are too large, or that the real one lacks, and can choose the wrong order."], "values": {"log_moment_slope_with_log_volume": 1.89, "hydrostatic_bulk_modulus_GPa": 147}, "structure": {"cell": {"a": 3.013, "c": 15.179}, "sites": [["Sc", "1a", 0, 0, 0], ["Ti", "2g", 0, 0, 0.2047], ["Ti", "2g", 0, 0, 0.402], ["Co", "1d", 0.5, 0.5, 0.5], ["Co", "2h", 0.5, 0.5, 0.1147], ["Co", "2h", 0.5, 0.5, 0.3054]], "relaxed_in": "r²SCAN", "starting_structure": "a calculated one from the Alexandria database"}, "ground_state": {"method": "r²SCAN", "program": "dft", "energy_above_hull_meV_per_atom": 2, "magnetic_order": "ferromagnetic"}, "notes_on_the_results": {"notes": ["With 2% less and more volume (steps of 0.02 in ln V), and the shape and atoms relaxed, in the same magnetic order, the pressure changes by +3.05 and −2.82 GPa, which is a bulk modulus of 147 GPa. Each 1% of volume changes a by 0.33% and c by 0.34%.", "The integral of the spin density's size, which is 0.99 μB per atom, changes by −3.85% when squeezed and by +3.72% when stretched, so d ln m/d ln V is 1.89. The net moment changes by −0.004 and +0.006 μB per formula unit."]}, "run_times": {"this_property": ["r²SCAN relaxation in a fixed cell, 5 runs (10 atoms, 676 k-points, spin-polarised): from 17 s (3 steps) to 24 s (4 steps) on 16 vCPUs (AMD EPYC), summing to 1.7 min."]}}